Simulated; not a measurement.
{"reaction": "Cu(thd)2 + H2O → Cu(OH)(thd) + Hthd", "what": "Exchange of thd in bis(2,2,6,6-tetramethyl-3,5-heptanedionato)copper with H2O, in the gas", "ligands": {"thd": "2,2,6,6-tetramethyl-3,5-heptanedionato", "OH": "hydroxo"}, "about": "Each species is calculated as one uncharged molecule in vacuum, in its lowest form found, whatever its form in a real solid, liquid or vapour. Molecules are chosen to fill series, and some have never been made.", "series": ["Exchange of X in CuX2 with H2O, in the gas", "Exchange of thd in Cu(thd)2 with a co-reactant, in the gas"], "method": {"program": "The DFT code, in Gaussian basis sets, with all electrons and scalar relativity (X2C).", "structures": "Shapes, conformers and spins were searched with the learned potential OrbMol-v2. The lowest few of each spin were then relaxed in PBE0-D3(BJ), which also gave the harmonic vibrations. That used x2c-TZVPPall on C and H, and the energies' basis on other atoms.", "energies": "Single points on those structures, each with a search for lower electronic states, in x2c-TZVPPall (quadruple zeta from K on) with added diffuse functions, and with no counterpoise correction. Open shells are unrestricted, and so is a singlet where that lowers it. Each species has the spin that is lowest in ωB97M-V, which is the main method. ωB97M(2) is a double hybrid. Its second-order term can fail badly for a partly filled d shell, above all in the first row.", "thermal_terms": "An ideal gas at 1 bar, of rigid rotors with PBE0-D3(BJ)'s unscaled harmonic vibrations. The entropy of modes under about 100 cm⁻¹ is damped by Grimme's formula. Only one conformer counts, so entropies and free energies of floppy molecules are rough. All the methods share these terms, and the spin–orbit shift.", "charges_and_bond_orders": "Intrinsic charges and spin populations come from the DFT code's own form of intrinsic atomic orbitals, and bond orders are Wiberg–Mayer indices in similar orbitals.", "spin_orbit_coupling": "Only degenerate radicals' first-order lowering is counted, from their PBE0 orbitals, or for a free atom from the DFT code's built-in PBE atom."}, "check_against_measurements": "This reaction counts as unchecked, as the check had too few cases like it. On 30 measured exchange enthalpies (nearly all the mean, per ligand, of replacing all of a centre's halides, methyls or hydrides with HF or water), ωB97M-V is off by a mean of 5 kJ/mol (11%), and passes the marks that were set beforehand.", "check_of_the_search": "Of 139 random reactions that were searched again, with 2.5 times the effort and other random starts, 0 of 263 species and 2 of 32 saddles came out over 4 kJ/mol lower. The largest fall in a barrier was 41 kJ/mol (13%). The reaction enthalpies moved by a mean of 0.1 kJ/mol (0.04%). That leaves out 1 whose repeat hadn't ended.", "products_less_reactants": {"enthalpy_at_298_K_kJ_per_mol": {"ωB97M-V": 106.9, "PBE0-D3(BJ)": 101.4, "r²SCAN-D4": 102.8, "ωB97M(2)": 109.6}, "agreement": "The 4 values agree on its sign. They span 8 kJ/mol, or 8% of ωB97M-V's.", "its_parts_kJ_per_mol": {"ωB97M-V electronic energy": 107.6, "spin–orbit shift": 0.0, "PBE0-D3(BJ) zero-point energy": 4.3, "heating to 298 K": -5.0}, "PBE0-D3(BJ)_entropy_at_298_K_J_per_mol_K": 65, "ωB97M-V_Gibbs_energy_at_1_bar_kJ_per_mol": {"298 K": 88, "500 K": 73, "700 K": 58}, "D3(BJ)_dispersion's_part_of_PBE0's_value_kJ_per_mol": 13.5}, "barrier": {"path": "One step, in the reactant's spin, in which one molecule of the co-reactant binds to the centre, and passes a hydrogen to the leaving ligand's donor atom. No other mechanism was searched, and one may be faster. Any complex of the two reactants isn't calculated here. Where a Lewis acid meets a base such as NH3 or H2O, the barrier from their complex can be higher by 100 kJ/mol or more.", "no_result": "In 32 tries the learned potential OrbMol-v2 found no saddle point that joins these reactants and products. That doesn't show that there is none."}, "species": [{"species": "Cu(thd)2", "name": "bis(2,2,6,6-tetramethyl-3,5-heptanedionato)copper", "formula": "C22H38CuO4", "spin": "doublet", "⟨S²⟩_in_ωB97M-V": 0.753, "starts_relaxed": {"by the learned potential": 48, "by DFT, until clearly higher": 2}, "in_PBE0-D3(BJ)": {"bonds_to_the_centre": [{"ligand": "thd", "count": 2, "binds": "by 2 of its 2 possible donor atoms", "distances_Å": {"Cu–O": [1.903, 1.903]}, "sum_of_those_bonds'_orders": 0.58, "ligand's_intrinsic_charge_e": -0.64}], "angles_degrees": {"O–Cu–O": [88, 92, 180]}, "centre's_charge_e": {"intrinsic": 1.28, "Bader": 1.25}, "centre's_intrinsic_spin_population": 0.68, "dipole_moment_D": 0.01, "highest_filled_level_eV": -6.34, "orbital_gap_eV": 4.81, "zero_point_energy_kJ_per_mol": 1485.2, "entropy_at_298_K_J_per_mol_K": 818, "strongest_harmonic_infrared_bands_[cm⁻¹,km/mol]": [[1498, 659], [1569, 1018], [1631, 1131], [3047, 309], [3121, 310]], "atoms_Å": "Cu 0.000 0.000 0.000; C -4.157 0.667 1.870; C -3.954 -0.717 1.248; C -3.570 -1.716 2.343; C -5.247 -1.168 0.583; C -2.771 -0.616 0.285; O -1.693 -0.247 0.834; C -2.912 -0.914 -1.071; C -1.865 -0.835 -1.991; C -2.077 -1.172 -3.467; C -1.705 0.071 -4.279; C -3.504 -1.586 -3.801; C -1.121 -2.316 -3.818; O -0.681 -0.491 -1.708; H -3.245 1.006 2.358; H -4.959 0.626 2.610; H -4.435 1.401 1.109; H -4.368 -1.774 3.087; H -3.421 -2.715 1.928; H -2.650 -1.408 2.838; H -5.569 -0.472 -0.193; H -5.151 -2.161 0.140; H -6.039 -1.216 1.333; H -3.879 -1.219 -1.427; H -2.374 0.904 -4.050; H -1.787 -0.146 -5.346; H -0.683 0.380 -4.061; H -3.573 -1.809 -4.868; H -4.219 -0.790 -3.583; H -3.805 -2.482 -3.256; H -0.092 -2.038 -3.594; H -1.199 -2.550 -4.882; H -1.365 -3.218 -3.253; C 3.584 1.735 -2.320; C 3.956 0.710 -1.245; C 4.141 -0.664 -1.894; C 5.256 1.131 -0.574; C 2.773 0.607 -0.283; O 1.692 0.250 -0.835; C 2.917 0.893 1.076; C 1.869 0.817 1.995; C 2.083 1.143 3.473; C 3.512 1.546 3.809; C 1.703 -0.103 4.277; C 1.134 2.290 3.832; O 0.682 0.484 1.710; H 3.447 2.727 -1.884; H 4.382 1.798 -3.063; H 2.660 1.448 -2.820; H 3.224 -0.982 -2.388; H 4.942 -0.619 -2.635; H 4.411 -1.417 -1.150; H 5.568 0.417 0.191; H 6.049 1.179 -1.323; H 5.176 2.118 -0.115; H 3.886 1.188 1.434; H 3.583 1.762 4.877; H 4.223 0.747 3.586; H 3.820 2.444 3.269; H 2.367 -0.938 4.043; H 0.680 -0.404 4.057; H 1.787 0.107 5.346; H 1.214 2.517 4.897; H 1.384 3.195 3.273; H 0.103 2.020 3.607"}}, {"species": "H2O", "name": "water", "formula": "H2O", "smiles": "O", "spin": "singlet"}, {"species": "Cu(OH)(thd)", "name": "hydroxo(2,2,6,6-tetramethyl-3,5-heptanedionato)copper", "formula": "C11H20CuO3", "spin": "doublet", "⟨S²⟩_in_ωB97M-V": 0.754, "starts_relaxed": {"by the learned potential": 36, "by DFT, until clearly higher": 2}, "in_PBE0-D3(BJ)": {"bonds_to_the_centre": [{"ligand": "OH", "count": 1, "distances_Å": {"Cu–O": 1.769}, "bond_order": 0.62, "relaxed_force_constant_N_per_m": 334, "ligand's_intrinsic_charge_e": -0.63}, {"ligand": "thd", "count": 1, "binds": "by 2 of its 2 possible donor atoms", "distances_Å": {"Cu–O": [1.869, 1.869]}, "sum_of_those_bonds'_orders": 0.63, "ligand's_intrinsic_charge_e": -0.6}], "angles_degrees": {"O–Cu–O": [95, 132]}, "centre's_charge_e": {"intrinsic": 1.24, "Bader": 1.17}, "centre's_intrinsic_spin_population": 0.66, "dipole_moment_D": 4.39, "highest_filled_level_eV": -7.02, "orbital_gap_eV": 4.42, "zero_point_energy_kJ_per_mol": 777.6, "entropy_at_298_K_J_per_mol_K": 573, "strongest_harmonic_infrared_bands_[cm⁻¹,km/mol]": [[680, 225], [1460, 312], [1567, 561], [1630, 379], [3125, 193]], "atoms_Å": "Cu 0.000 0.000 0.000; O -0.291 -1.603 0.689; H -0.999 -2.120 0.303; C 2.535 3.462 -3.207; C 2.339 2.007 -2.806; C 3.672 1.430 -2.321; C 1.845 1.209 -4.017; C 1.323 1.815 -1.684; O 1.149 0.605 -1.344; C 0.664 2.902 -1.105; C -0.270 2.793 -0.074; C -0.951 4.026 0.515; C -0.513 5.331 -0.135; C -0.616 4.065 2.009; C -2.461 3.850 0.333; O -0.631 1.699 0.457; H 1.611 3.911 -3.577; H 2.908 4.067 -2.378; H 3.272 3.515 -4.011; H 4.415 1.503 -3.118; H 4.048 1.981 -1.456; H 3.563 0.383 -2.041; H 1.712 0.159 -3.760; H 0.893 1.599 -4.383; H 2.575 1.281 -4.826; H 0.892 3.884 -1.476; H -0.749 5.355 -1.201; H -1.042 6.161 0.338; H 0.557 5.510 -0.011; H -1.127 4.908 2.477; H -0.933 3.147 2.502; H 0.458 4.189 2.167; H -2.804 2.929 0.804; H -2.986 4.692 0.789; H -2.728 3.817 -0.725"}}, {"species": "Hthd", "name": "2,2,6,6-tetramethyl-3,5-heptanedione (enol)", "formula": "C11H20O2", "smiles": "CC(C)(C)C(=O)/C=C(\\O)C(C)(C)C", "spin": "singlet"}], "run_times": ["search over shapes, conformers and spins, with the learned potential OrbMol-v2, 4 runs (3 to 65 atoms): 13 to 901 s each on 4 vCPUs (AMD EPYC).", "PBE0-D3(BJ) relaxations and vibrations, in the DFT code (65 atoms): 128 s on one H200.", "single points in four functionals, with PBE0's charges and bond orders, in the DFT code (65 atoms): 62 s on one H200.", "PBE0-D3(BJ) relaxations and vibrations, in the DFT code (3 atoms): 7 s on 4 vCPUs (AMD EPYC).", "single points in four functionals, with PBE0's charges and bond orders, in the DFT code (3 atoms): 13 s on 4 vCPUs (AMD EPYC).", "PBE0-D3(BJ) relaxations and vibrations, in the DFT code, 2 runs (33 to 35 atoms): 122 to 1,206 s each on 16 vCPUs (AMD EPYC).", "single points in four functionals, with PBE0's charges and bond orders, in the DFT code, 2 runs (33 to 35 atoms): 116 to 408 s each on 16 vCPUs (AMD EPYC).", "search for the saddle point, with the learned potential OrbMol-v2 (68 atoms): 5,468 s on 4 vCPUs (AMD EPYC)."]}